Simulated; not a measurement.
{"formula": "Cu2InGe", "space_group": "P2_1/m", "property": "relaxed structure and formation energy", "method": {"name": "r²SCAN", "program": "dft", "known_error": "On alloys and other crystals with few anions or none in our tests, it missed measured formation enthalpies by 0.05 eV per atom and volumes by 1.5% on average. Its competing phases and elements may have used any of our builds. Put on one zero, their energies agreed within 0.13 meV per atom in nine of ten, but about one magnetic run in fifty ended in another state."}, "notes": ["A learned potential took the relaxation's first steps, and DFT finished it. No distortion of lower symmetry was looked for, except any that an order of spins or orbitals brings, so the crystal may be unstable against one.", "The hull is built from a list of measured and predicted phases of these elements, in the same method. Most of those were relaxed by a learned potential and then loosely by DFT, which in a few left the potential's cell as it was.", "In our tests the cohesive energies of 22 transition metals missed by 0.4 eV per atom on average, and a compound carries its elements' errors in proportion.", "The states at the Fermi level are averaged over about 0.1 eV.", "The formation energy is relative to fcc Cu, tetragonal In and diamond Ge.", "Our list of phases has no other structure of this formula, so none was compared."], "structure": {"cell": {"a": 4.069, "b": 5.023, "c": 6.516, "beta": 96.67}, "sites": [["Cu", "4f", 0.2116, 0.0013, 0.2104], ["In", "2e", 0.2486, 0.25, 0.5884], ["Ge", "2e", 0.6903, 0.25, 0.1059]], "relaxed_in": "r²SCAN", "before_relaxation": {"source": "a calculated one from the Alexandria database", "space_group": "P2_1/m", "cell": {"a": 4.089, "b": 5.079, "c": 6.644, "beta": 92.81}, "sites": [["Cu", "4f", 0.22, 0.0021, 0.2139], ["In", "2e", 0.2606, 0.25, 0.5889], ["Ge", "2e", 0.71, 0.25, 0.106]]}}, "values": {"formation_energy_eV_per_atom": 0.035, "energy_above_hull_meV_per_atom": 66, "cohesive_energy_eV_per_atom": 3.48, "band_gap_eV": 0.0, "states_at_fermi_level_per_eV_per_atom": 0.3, "unenhanced_sommerfeld_coefficient_mJ_per_K2_per_mol_of_atoms": 0.71, "density_g_per_cm3": 7.9, "volume_Å3_per_atom": 16.53, "magnetic_order": "none", "dimensions_of_bonding": 3, "is_polar": false, "nearest_neighbours_Å": {"Cu–Ge": 2.47, "Cu–In": 2.72}, "neighbours": {"Cu": "3 Ge (1 at 2.47 and 2 at 2.49 Å), 3 Cu (1 at 2.50, 1 at 2.52 and 1 at 3.06 Å) and 3 In (1 at 2.72, 1 at 2.73 and 1 at 2.75 Å)", "In": "6 Cu (2 at 2.72, 2 at 2.73 and 2 at 2.75 Å), 2 Ge at 3.20 Å and 2 In at 3.34 Å", "Ge": "6 Cu (2 at 2.47 and 4 at 2.49 Å), 2 Ge at 3.18 Å and 2 In at 3.20 Å"}, "lowest_mixture_of_other_formulas": [{"formula": "Cu7In3", "space_group": "P-1", "share_of_atoms": 0.526, "formation_energy_eV_per_atom": -0.038, "structure_is_from": "the Materials Project"}, {"formula": "Ge", "share_of_atoms": 0.25}, {"formula": "Cu10In7", "space_group": "C2/m", "share_of_atoms": 0.224, "formation_energy_eV_per_atom": -0.051, "structure_is_from": "the Materials Project"}], "energy_above_that_mixture_meV_per_atom": 66}, "notes_on_the_results": {"notes": ["No lower state came from starting with parallel spins."]}, "run_times": {"relaxation_and_ground_state": ["The learned potential PET-MAD, first guess at the structure, which DFT may not use (8 atoms): 13 s on 4 vCPUs (AMD EPYC).", "r²SCAN single point, 4 runs (8 atoms): from 9 s (72 k-points, spin-polarised) to 23 s (270 k-points, spin-polarised, light settings) on 4 vCPUs (AMD EPYC), summing to 67 s.", "r²SCAN single point (8 atoms, 672 k-points): 11 s on 16 vCPUs (AMD EPYC).", "r²SCAN relaxation, 2 runs (8 atoms): 13 s (280 k-points, 7 steps) and 22 s (672 k-points, 6 steps) on 16 vCPUs (AMD EPYC).", "r²SCAN single point with band energies (8 atoms, 320 k-points, bands at 456 k-points): 10 s on 16 vCPUs (AMD EPYC).", "Together these used 20 vCPU-minutes."]}}